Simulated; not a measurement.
{"reaction": "[Y(C₄H₄O₆)(H₂O)₅]⁺ ⇌ [Y(C₄H₃O₆)(H₂O)₅] + H⁺", "what": "Loss of a proton from Y(III) with 1 × L-tartrate, at a net charge of +1", "ligand": {"name": "L-tartrate", "as_a_neutral_molecule": "C₄H₆O₆", "SMILES_without_its_movable_protons,_and_with_its_donors_numbered": "[O-:2]C(=[O:3])[C@H]([O-:1])[C@@H]([O-:6])C([O-:4])=[O:5]"}, "about": "An equilibrium in water at 25 °C and infinite dilution, of the sort that decides what wet etches, cleans and polishes dissolve and keep in solution. A complex here has one central atom, and is given in its lowest form found, with whatever number of bound waters that has. Ions and ligands are crossed to fill series, so many of these species would really precipitate, polymerise or react further, or form too slowly to be seen, and none of that is considered.", "series": ["Loss of a proton from M(III) with 1 × L-tartrate, at a net charge of +1", "Loss of a proton from Y(III) with 1 × L, at a net charge of +1", "Loss of a proton from Y(III) with n × L-tartrate, at a net charge of +3 − 2n", "Loss of a proton from Y(III) with 1 × L-tartrate, at a net charge of q"], "method": {"solvent": "There are two models of the water, both inside a continuum. The fuller one gives each solute 12 explicit outer waters, beyond any that are bound to its centre. The other has no outer waters. The continuum has no hydrogen bonds, and hydrates small or highly charged ions too weakly, so without outer waters a reaction that neutralises charge is often too favourable by many powers of ten.", "structures": "The learned potential OrbMol-v2, with a cheap continuum and corrections from DFT, searched the number of bound waters, the donors, the protons' places, the shape and the conformation. The lowest forms were then relaxed in B3LYP-D4 by PySCF, in C-PCM water with SMD's radii, with def2-SVP on H to F, def2-TZVP on heavier atoms (less the main groups' f functions), and diffuse functions on N, chalcogens and halogens. They were ranked by their free energy in ωB97M-V, the main method, less 8 kJ/mol for each bound water, which is our estimate of its gain from outer waters. The lowest was given outer waters, as were any close second and any likely form with one or two more bound waters, which may last only among outer ones. The lowest of those was then taken, by that method and the potential's vibrations, or by DFT's own where those were in doubt. It's used in every method. The model with no outer waters uses the form from which that cluster was begun, which needn't be its own lowest. Except under its clusters, a species is described below as it is with no outer waters.", "outer_waters": "The learned potential searched about 250 arrangements of the outer waters on that form, and B3LYP-D4 relaxed the whole of the likeliest cluster in which the solute keeps its protons and ligands. Its vibrations are from one-sided differences of DFT's forces, less the potential's estimate of their anharmonic error. A solute X has the chemical potential of X(H₂O)₁₂, less that of (H₂O)₁₂ at a twelfth of the liquid's concentration. One minimum so stands for the liquid's many arrangements. Bound waters may come off as it relaxes, which leaves more than 12 outer ones, and those further ones are subtracted at water's own chemical potential. The solute's conformation isn't searched again among the waters, so it may keep an inner hydrogen bond that they would really open. A free ligand, or an ion with only water's ligands, usually has the mean of two or three independent searches. Any CCSD(T) value with outer waters is ωB97M-V's, plus what CCSD(T) changes in the reaction without them, in which each proton is for this counted as H₃O⁺ less H₂O. There is none if a species has another form among the waters.", "free_energies": "All methods share the terms for nuclear motion: a rigid rotor with B3LYP-D4's unscaled harmonic vibrations, from differences of its forces, with Grimme's free-rotor entropy for modes under about 100 cm⁻¹. Small imaginary wavenumbers, which waters' nearly free turns often give, count as real. The terms include the spin's multiplicity and the symmetry number, which for a complex and its clusters is that of its donors on the nearest ideal polyhedron, halved if it's chiral and its ligand isn't. A linear complex has the whole molecule's, if that is larger. Other forms, conformers and orbital degeneracy aren't counted. Solutes are at 1 mol/L, and water is the pure liquid.", "energies": "Final energies are single points by PySCF, in the def2-TZVPD basis with density fitting, in SMD's continuum of water at 25 °C, with SMD18's radii for Br and I and at least 2 Å for each metal. Elements past Kr have def2's scalar-relativistic core potentials, and there is no other relativity, no spin–orbit coupling and no counterpoise correction. The second continuum is C-PCM, with 1.2 times the van der Waals radii (1.32 Å for H, and at least 2.4 Å for metals) and no surface tensions. The values in a vacuum are on the same structures. There most ions with two or more negative charges don't bind their last electrons, which only the basis holds in.", "water": "With outer waters, a water molecule's chemical potential is the step from (H₂O)₁₂ to (H₂O)₁₃, by the means of about 16 searches of each. Without them, it's that of one molecule in the continuum, at 55.34 mol/L.", "protons": "With outer waters, the proton's chemical potential is calculated, as the step from (H₂O)₁₂ to H⁺(H₂O)₁₂. Without them it isn't calculated: its hydration free energy is −1112.5 kJ/mol, which Tissandier and colleagues derived from measurements (as given by Kelly, Cramer and Truhlar, J. Phys. Chem. B 111, 408).", "properties": "Charges, spins and Wiberg's bond orders are of ωB97M-V's orbitals in SMD, in intrinsic atomic orbitals that are built on the free atoms' Hartree–Fock orbitals. The frontier levels are that calculation's too, where the lowest empty one is often a diffuse state, and the dipole is about the centre of mass.", "tests": "Of 464 species that were searched again with twice the starts, 13 came out over 14 kJ/mol lower with outer waters, which is 2.5 powers of ten in a constant, and 13 as much higher. The largest fall was 25 kJ/mol. Of 925 searches of outer waters on ions that had several, 1 ended over 25 kJ/mol above their middle one, or the lower of two. Such a stray is left out, but wouldn't be noticed in a complex with a ligand, which nearly always has only one. In 189 reactions with no outer waters, ωB97M-V/def2-QZVPPD was 2.9 kJ/mol from the main method on average (4.2% of their free energies' mean size). In 189 reactions with no outer waters, ωB97M-V by Psi4 was 0.9 kJ/mol from the main method on average (1.3% of their free energies' mean size).", "runs": "The runs below include those on rival forms, whose warnings needn't apply to the forms that are used."}, "results": [{"model": "with 12 outer waters", "equation": "[Y(C₄H₄O₆)(H₂O)₅]⁺ ⇌ [Y(C₄H₃O₆)(H₂O)₅] + H⁺", "known_error": "Against 183 pKa values of complexes and oxoacids that were measured, or follow from measured constants, ωB97M-V's values with 12 outer waters were 1.6 powers of ten off on average (26% of their mean size), with a mean error of −0.3. The other methods' average misses were: PBE0-D3(BJ) 2.2, r²SCAN-D4 2.6, CCSD(T) 2.1 (on 81). Between like-charged cases that differ only in the ion or the ligand, the 1548 changes were off by 55% of their measured mean size, and 90% of the 1221 of a power of ten or more had the right sign. Within one oxidation state, the 563 changes were off by 80% of their measured mean size, and 85% of the 362 of a power of ten or more had the right sign. The check of ωB97M-V, whose marks were 2 powers of ten, 50% and 85%, was missed. For the 50 with this case's charges, the mean error was −0.1, with a standard deviation of 2.5. For the 9 with this ligand, the mean error was −1.7, with a standard deviation of 3.1. Too few have this ion to give an error for those.", "scatter": "Independent searches of one solute's outer waters scatter by about 6 kJ/mol, which here is a standard deviation of about 1.4 in the value.", "pKa": {"ωB97M-V": 7.6, "PBE0-D3(BJ)": 6.6, "r²SCAN-D4": 5.3}, "agreement": "The 3 methods agree in sign, and span 2.3, or 30% of ωB97M-V's value. They share the structures and the model of the water, whose errors aren't in that spread."}, {"model": "with no outer waters", "equation": "[Y(C₄H₄O₆)(H₂O)₅]⁺ + H₂O ⇌ [Y(C₄H₃O₆)(H₂O)₆] + H⁺", "known_error": "Against 184 pKa values of complexes and oxoacids that were measured, or follow from measured constants, ωB97M-V's values with no outer waters were 3.7 powers of ten off on average (61% of their mean size), with a mean error of −1.6. The other methods' average misses were: PBE0-D3(BJ) 3.7, r²SCAN-D4 3.6, LC-ωPBE-D3(BJ) 3.8, CCSD(T) 4.3 (on 98). Between like-charged cases that differ only in the ion or the ligand, the 1583 changes were off by 91% of their measured mean size, and 87% of the 1256 of a power of ten or more had the right sign. Within one oxidation state, the 564 changes were off by 118% of their measured mean size, and 85% of the 363 of a power of ten or more had the right sign. The check of ωB97M-V, whose marks were 2 powers of ten, 50% and 85%, was missed. For the 50 with this case's charges, the mean error was −2.6, with a standard deviation of 3.1. For the 9 with this ligand, the mean error was −3.4, with a standard deviation of 1.5. Too few have this ion to give an error for those.", "pKa": {"ωB97M-V": 10.0, "PBE0-D3(BJ)": 13.2, "r²SCAN-D4": 10.4, "LC-ωPBE-D3(BJ)": 14.2}, "agreement": "The 4 methods agree in sign, and span 4.2, or 42% of ωB97M-V's value. They share the structures and the model of the water, whose errors aren't in that spread.", "in_another_continuum": {"ωB97M-V in C-PCM": 6.5}}], "free_energy's_parts_kJ_per_mol": {"ωB97M-V energy in a vacuum": 977.3, "ωB97M-V SMD solvation": 208.4, "the protons' cited hydration": -1112.5, "B3LYP-D4 nuclear motion, with spin and symmetry": -16.3, "total with no outer waters": 56.9, "ωB97M-V change to the model with outer waters": -13.3, "total with 12 outer waters": 43.6}, "species": [{"species": "[Y(C₄H₄O₆)(H₂O)₅]⁺", "spin": "singlet", "coordination_number": 8, "shape": "dodecahedral", "bonds_to_the_centre": [{"donor": "carboxyl O of C₄H₄O₆", "B3LYP-D4_lengths_Å": [2.299, 2.323], "ωB97M-V_bond_orders": [0.42, 0.4]}, {"donor": "alcohol OH of C₄H₄O₆", "B3LYP-D4_lengths_Å": [2.444], "ωB97M-V_bond_orders": [0.27]}, {"donor": "H₂O", "B3LYP-D4_lengths_Å": [2.392, 2.396, 2.409, 2.428, 2.441], "ωB97M-V_bond_orders": [0.32, 0.32, 0.31, 0.3, 0.29]}], "ωB97M-V_charges_e": {"Y": 1.43, "C₄H₄O₆": -1.31, "H₂O, on average": 0.18}, "the_ligands'_movable_protons_are_on": {"alcohol O, bound to the centre": 1, "alcohol O": 1}, "most_positive_proton": {"on": "O", "ωB97M-V_charge_e": 0.436, "B3LYP-D4_bond_length_Å": 0.971}, "ωB97M-V_levels_eV": {"highest filled": -9.944, "lowest empty": 0.417}, "ωB97M-V_dipole_D": 31.46, "ωB97M-V_SMD_solvation_energy_kJ_per_mol": -572.8, "B3LYP-D4_zero_point_energy_kJ_per_mol": 556.1, "symmetry_number": 1, "searched": {"relaxations by the learned potential": 264, "constitutions ranked by DFT": 32, "forms that DFT began to relax": 9}, "other_forms": [{"form": "[Y(C₄H₄O₆)(H₂O)₄]⁺", "spin": "singlet", "shape": "capped trigonal prismatic", "donors": {"carboxyl O of C₄H₄O₆": 2, "alcohol OH of C₄H₄O₆": 1, "H₂O": 4}, "the_ligands'_movable_protons_are_on": {"alcohol O, bound to the centre": 1, "alcohol O": 1}, "free_energy_above_it_with_no_outer_waters_kJ_per_mol": {"ωB97M-V": 10.8, "PBE0-D3(BJ)": 4.7, "r²SCAN-D4": 11.7, "LC-ωPBE-D3(BJ)": 4.3}}, {"form": "[Y(C₄H₄O₆)(H₂O)₆]⁺", "spin": "singlet", "shape": "dodecahedral", "donors": {"carboxyl O of C₄H₄O₆": 1, "alcohol OH of C₄H₄O₆": 1, "H₂O": 6}, "the_ligands'_movable_protons_are_on": {"alcohol O, bound to the centre": 1, "alcohol O": 1}, "free_energy_above_it_with_no_outer_waters_kJ_per_mol": {"ωB97M-V": 29.1, "PBE0-D3(BJ)": 24.7, "r²SCAN-D4": 22.9, "LC-ωPBE-D3(BJ)": 30.8}}], "B3LYP-D4_harmonic_wavenumbers_cm⁻¹": "6 31 60 62 73 77 86 98 108 110 123 130 137 139 146 153 162 173 183 188 212 233 235 249 252 266 274 285 288 297 299 305 314 349 361 366 389 431 444 462 466 472 485 516 556 614 646 714 767 862 878 966 1044 1076 1132 1196 1214 1308 1326 1346 1358 1448 1450 1558 1564 1565 1578 1585 1631 1650 2998 3104 3636 3750 3753 3754 3755 3757 3760 3831 3832 3836 3836 3837", "B3LYP-D4_atoms_Å": "Y 0.000 0.000 0.000; O 1.115 -1.486 -1.394; C 1.197 -2.743 -1.171; O 1.890 -3.545 -1.814; C 0.391 -3.251 0.035; O -0.688 -2.335 0.223; C 1.250 -3.335 1.323; O 2.071 -4.478 1.284; C 2.089 -2.070 1.593; O 3.267 -2.232 1.951; O 1.513 -0.940 1.454; H 0.002 -4.257 -0.178; H 0.532 -3.408 2.163; O 0.992 1.732 1.382; O -1.615 -0.071 1.763; O -1.416 1.968 -0.282; O -1.522 -0.318 -1.840; O 1.249 1.312 -1.568; H -1.248 -2.615 0.966; H 2.953 -4.181 1.581; H 0.460 2.457 1.747; H 1.487 1.358 2.130; H -1.486 -0.719 2.474; H -1.867 0.757 2.201; H -1.505 2.600 0.449; H -1.259 2.506 -1.074; H -2.425 0.030 -1.774; H -1.606 -1.219 -2.190; H 1.688 2.119 -1.258; H 1.910 0.828 -2.089", "forms_compared_with_outer_waters": {"about": "Each is from its own search, and as DFT left it. Their free energies are by ωB97M-V and the learned potential's vibrations, and are unsure by about 10 kJ/mol. ", "forms": [{"form": "[Y(C₄H₄O₆)(H₂O)₅]⁺", "spin": "singlet", "shape": "square antiprismatic", "donors": {"carboxyl O of C₄H₄O₆": 2, "alcohol OH of C₄H₄O₆": 1, "H₂O": 5}, "the_ligands'_movable_protons_are_on": {"alcohol O, bound to the centre": 1, "alcohol O": 1}, "free_energy_kJ_per_mol": 0}, {"form": "[Y(C₄H₄O₆)(H₂O)₆]⁺", "spin": "singlet", "shape": "capped square antiprismatic", "donors": {"carboxyl O of C₄H₄O₆": 2, "alcohol OH of C₄H₄O₆": 1, "H₂O": 6}, "the_ligands'_movable_protons_are_on": {"alcohol O, bound to the centre": 1, "alcohol O": 1}, "free_energy_kJ_per_mol": 6}]}, "its_clusters_with_outer_waters": [{"hydrogen_bonds_given_to_the_outer_waters": 8, "hydrogen_bonds_taken_from_them": 4, "ωB97M-V_charge_on_them_e": 0.4, "B3LYP-D4_bonds_to_the_centre_Å": {"carboxyl O of C₄H₄O₆": [2.325, 2.357], "alcohol OH of C₄H₄O₆": [2.458], "H₂O": [2.368, 2.373, 2.407, 2.43, 2.44]}, "ωB97M-V_chemical_potential_less_that_with_no_outer_waters_kJ_per_mol": -34.9}], "the_first_cluster's_B3LYP-D4_atoms_Å": "Y 0.000 0.000 0.000; O 1.094 -1.486 -1.467; C 1.444 -2.662 -1.136; O 2.067 -3.453 -1.878; C 1.096 -3.079 0.299; O -0.026 -2.340 0.753; C 2.267 -2.813 1.273; O 3.314 -3.726 1.042; C 2.790 -1.362 1.232; O 4.023 -1.204 1.229; O 1.926 -0.426 1.231; H 0.881 -4.157 0.323; H 1.844 -2.958 2.285; O 0.345 1.914 1.474; O -1.702 -0.070 1.653; O -1.360 1.737 -0.962; O -1.852 -0.956 -1.248; O 1.588 1.270 -1.213; H -0.862 -2.816 0.489; H 4.132 -3.191 1.042; H 0.261 2.775 0.993; H 1.243 1.897 1.840; H -2.127 -0.906 1.986; H -1.572 0.505 2.422; H -1.083 2.640 -0.679; H -1.260 1.726 -1.945; H -2.564 -0.317 -1.402; H -1.731 -1.451 -2.115; H 1.413 2.110 -1.693; H 2.382 0.856 -1.638; O -1.314 6.434 0.537; H -1.997 6.746 -0.078; H -0.682 7.169 0.592; O 1.044 -5.989 -1.808; H 1.546 -5.139 -1.814; H 1.378 -6.486 -2.570; O 3.661 -2.160 -3.676; H 3.030 -2.664 -3.104; H 3.230 -2.109 -4.543; O -0.151 4.039 -0.132; H 0.319 4.111 -0.989; H -0.558 4.916 0.063; O -2.828 -2.374 2.494; H -3.771 -2.292 2.705; H -2.791 -2.937 1.693; O 0.580 -0.691 -3.993; H 0.919 -0.964 -3.104; H 1.350 -0.690 -4.580; O -2.311 -3.435 -0.051; H -2.452 -2.578 -0.506; H -2.039 -4.053 -0.774; O -1.411 -4.866 -2.215; H -2.007 -5.522 -2.607; H -0.543 -5.332 -2.095; O 3.823 0.214 -2.306; H 3.755 -0.611 -2.849; H 4.294 0.849 -2.866; O -1.590 -2.367 -3.464; H -1.395 -3.270 -3.126; H -0.761 -2.008 -3.841; O 0.926 3.543 -2.642; H 0.302 2.999 -3.180; H 1.577 3.906 -3.260; O -0.787 1.657 -3.650; H -0.290 0.817 -3.829; H -1.450 1.735 -4.351"}, {"species": "[Y(C₄H₃O₆)(H₂O)₆]", "spin": "singlet", "coordination_number": 9, "shape": "capped square antiprismatic", "bonds_to_the_centre": [{"donor": "alcohol O of C₄H₃O₆", "B3LYP-D4_lengths_Å": [2.237], "ωB97M-V_bond_orders": [0.51]}, {"donor": "carboxyl O of C₄H₃O₆", "B3LYP-D4_lengths_Å": [2.353, 2.4], "ωB97M-V_bond_orders": [0.37, 0.34]}, {"donor": "H₂O", "B3LYP-D4_lengths_Å": [2.464, 2.469, 2.47, 2.499, 2.554, 2.587], "ωB97M-V_bond_orders": [0.28, 0.28, 0.27, 0.25, 0.23, 0.21]}], "ωB97M-V_charges_e": {"Y": 1.34, "C₄H₃O₆": -2.14, "H₂O, on average": 0.13}, "the_ligands'_movable_protons_are_on": {"alcohol O": 1}, "most_positive_proton": {"on": "O", "ωB97M-V_charge_e": 0.429, "B3LYP-D4_bond_length_Å": 0.97}, "ωB97M-V_levels_eV": {"highest filled": -8.964, "lowest empty": 0.498}, "ωB97M-V_dipole_D": 33.26, "ωB97M-V_SMD_solvation_energy_kJ_per_mol": -395.2, "B3LYP-D4_zero_point_energy_kJ_per_mol": 587.9, "symmetry_number": 1, "searched": {"relaxations by the learned potential": 264, "constitutions ranked by DFT": 32, "forms that DFT began to relax": 9}, "other_forms": [{"form": "[Y(C₄H₃O₆)(H₂O)₅]", "spin": "singlet", "shape": "dodecahedral", "donors": {"carboxyl O of C₄H₃O₆": 2, "alcohol O of C₄H₃O₆": 1, "H₂O": 5}, "the_ligands'_movable_protons_are_on": {"alcohol O": 1}, "free_energy_above_it_with_no_outer_waters_kJ_per_mol": {"ωB97M-V": -8.3, "PBE0-D3(BJ)": -14.7, "r²SCAN-D4": -7.5, "LC-ωPBE-D3(BJ)": -15.6}}, {"form": "[Y(C₄H₃O₆)(H₂O)₄]", "spin": "singlet", "shape": "capped trigonal prismatic", "donors": {"carboxyl O of C₄H₃O₆": 2, "alcohol O of C₄H₃O₆": 1, "H₂O": 4}, "the_ligands'_movable_protons_are_on": {"alcohol O": 1}, "free_energy_above_it_with_no_outer_waters_kJ_per_mol": {"ωB97M-V": -9.6, "PBE0-D3(BJ)": -19.8, "r²SCAN-D4": -6.7, "LC-ωPBE-D3(BJ)": -22.4}}], "B3LYP-D4_harmonic_wavenumbers_cm⁻¹": "27 42 48 64 66 74 86 91 100 106 114 124 127 132 139 146 152 166 169 178 180 189 203 210 216 225 245 248 258 269 292 311 317 333 341 354 374 395 401 413 421 438 451 460 470 478 480 500 522 564 651 678 738 763 862 872 970 1038 1104 1151 1186 1280 1307 1329 1341 1411 1452 1556 1559 1559 1570 1575 1584 1605 1618 2993 3010 3485 3629 3732 3732 3756 3758 3762 3804 3822 3825 3836 3838 3838", "B3LYP-D4_atoms_Å": "Y 0.000 0.000 0.000; O 1.236 -1.782 1.027; C 0.615 -2.500 1.887; O 1.131 -3.431 2.539; C -0.863 -2.109 2.106; O -1.368 -1.472 0.983; C -0.993 -1.182 3.353; O -0.857 -1.910 4.559; C -0.020 0.011 3.344; O 0.124 0.658 2.256; O 0.560 0.285 4.415; H -1.424 -3.030 2.356; H -2.009 -0.750 3.284; O -2.099 1.291 0.164; O 2.406 0.531 0.049; O -1.818 -1.046 -1.515; O 1.016 -1.536 -1.688; O 0.350 2.514 0.288; O 0.150 1.154 -2.178; H -0.275 -1.368 5.126; H -1.985 2.216 -0.106; H -2.826 0.947 -0.378; H 2.764 1.065 -0.678; H 2.955 -0.268 0.081; H -1.367 -1.621 -2.152; H -1.980 -1.613 -0.726; H 1.636 -1.136 -2.318; H 1.552 -2.136 -1.142; H 0.494 2.567 1.249; H 1.153 2.884 -0.110; H -0.227 2.047 -2.210; H -0.238 0.686 -2.934", "forms_compared_with_outer_waters": {"about": "Each is from its own search, and as DFT left it. Their free energies are by ωB97M-V and the learned potential's vibrations, and are unsure by about 10 kJ/mol. ", "forms": [{"form": "[Y(C₄H₃O₆)(H₂O)₅]", "spin": "singlet", "shape": "square antiprismatic", "donors": {"carboxyl O of C₄H₃O₆": 2, "alcohol O of C₄H₃O₆": 1, "H₂O": 5}, "the_ligands'_movable_protons_are_on": {"alcohol O": 1}, "free_energy_kJ_per_mol": 0}, {"form": "[Y(C₄H₃O₆)(H₂O)₅]", "spin": "singlet", "shape": "dodecahedral", "donors": {"carboxyl O of C₄H₃O₆": 2, "alcohol O of C₄H₃O₆": 1, "H₂O": 5}, "the_ligands'_movable_protons_are_on": {"alcohol O": 1}, "free_energy_kJ_per_mol": 2}]}, "its_clusters_with_outer_waters": [{"its_form_in_this_cluster": {"form": "[Y(C₄H₃O₆)(H₂O)₅]", "spin": "singlet", "shape": "square antiprismatic", "donors": {"carboxyl O of C₄H₃O₆": 2, "alcohol O of C₄H₃O₆": 1, "H₂O": 5}, "the_ligands'_movable_protons_are_on": {"alcohol O": 1}}, "hydrogen_bonds_given_to_the_outer_waters": 9, "hydrogen_bonds_taken_from_them": 9, "ωB97M-V_charge_on_them_e": -0.05, "B3LYP-D4_bonds_to_the_centre_Å": {"alcohol O of C₄H₃O₆": [2.286], "carboxyl O of C₄H₃O₆": [2.371, 2.396], "H₂O": [2.411, 2.427, 2.44, 2.449, 2.494]}, "ωB97M-V_chemical_potential_less_that_with_no_outer_waters_kJ_per_mol": -46.3}], "the_first_cluster's_B3LYP-D4_atoms_Å": "Y 0.000 0.000 0.000; O 1.154 -1.666 1.230; C 0.572 -2.216 2.215; O 1.087 -3.120 2.921; C -0.819 -1.655 2.555; O -1.405 -1.133 1.403; C -0.665 -0.550 3.650; O -0.408 -1.112 4.918; C 0.432 0.448 3.269; O 0.335 1.025 2.139; O 1.376 0.617 4.072; H -1.431 -2.455 3.007; H -1.625 -0.007 3.665; O -1.554 1.872 0.180; O 2.191 1.006 -0.018; O -1.798 -0.808 -1.415; O 1.149 -1.563 -1.567; O 1.661 3.752 -0.485; O 0.270 1.132 -2.154; H 0.448 -0.745 5.209; H -1.665 2.418 -0.622; H -2.431 1.496 0.453; H 2.800 0.506 -0.608; H 2.651 1.029 0.863; H -1.525 -1.000 -2.336; H -2.254 -1.615 -1.075; H 2.128 -1.402 -1.533; H 1.033 -2.468 -1.235; H 1.463 3.872 0.473; H 1.910 2.803 -0.517; H -0.138 2.028 -2.216; H -0.018 0.625 -2.937; O 4.743 -1.209 1.186; H 4.372 -2.001 1.646; H 4.365 -0.432 1.652; O -0.381 -1.037 -3.783; H 0.323 -1.433 -3.223; H -0.346 -1.481 -4.643; O 1.095 3.667 2.228; H 0.932 2.693 2.204; H 0.187 4.044 2.237; O 3.755 -3.452 2.472; H 2.775 -3.360 2.606; H 3.858 -4.236 1.913; O -1.614 4.131 1.937; H -1.877 4.870 1.367; H -1.613 3.348 1.344; O 3.833 3.809 2.539; H 4.203 4.195 1.731; H 2.859 3.920 2.448; O 3.535 1.056 2.352; H 2.831 0.925 3.029; H 3.776 2.010 2.422; O -2.778 -2.896 0.044; H -2.285 -2.278 0.668; H -3.710 -2.832 0.300; O -3.519 0.477 1.361; H -2.779 -0.191 1.471; H -4.181 0.033 0.812; O -0.710 3.642 -1.794; H 0.150 3.831 -1.329; H -0.794 4.297 -2.502; O 3.737 -0.872 -1.271; H 4.178 -1.073 -0.396; H 4.438 -0.809 -1.936; O -0.311 -4.605 4.751; H -0.189 -5.515 4.443; H 0.166 -4.050 4.086"}], "run_times": ["a search by a learned potential (OrbMol-v2, with a cheap continuum), with single points and forces by B3LYP-D4 in C-PCM water in PySCF, 2 runs (38 to 39 atoms): 1,330 to 1,613 s each on 16 vCPUs (AMD EPYC, Intel Xeon).", "relaxation of the likeliest forms by B3LYP-D4 in C-PCM water, in PySCF, 2 runs (36 to 38 atoms): 2,030 to 2,119 s each on 16 vCPUs (Intel Xeon).", "a search by a learned potential (OrbMol-v2, with a cheap continuum), with single points by B3LYP-D4 in C-PCM water in PySCF (3 atoms): 18 s on 8 vCPUs (AMD EPYC).", "relaxation of the likeliest forms by B3LYP-D4 in C-PCM water, in PySCF (3 atoms): 17 s on 4 vCPUs (AMD EPYC).", "vibrations by B3LYP-D4 in C-PCM water, in PySCF (3 atoms): 5 s on 4 vCPUs (AMD EPYC).", "def2-TZVPD single points in PySCF, in four functionals in SMD water, and in ωB97M-V also in C-PCM and a vacuum (3 atoms): 11 s on 4 vCPUs (AMD EPYC).", "def2-TZVPD single points in PySCF, in four functionals in SMD water, and in ωB97M-V also in C-PCM and a vacuum, 6 runs (26 to 33 atoms): 704 to 1,409 s each on 8 vCPUs (AMD EPYC).", "def2-TZVPD single points in PySCF, in four functionals in SMD water, and in ωB97M-V also in C-PCM and a vacuum, 2 runs (36 to 38 atoms): 928 to 1,212 s each on 16 vCPUs (AMD EPYC, Intel Xeon).", "vibrations by B3LYP-D4 in C-PCM water, in PySCF, 4 runs (26 to 30 atoms): 1,150 to 1,605 s each on 16 vCPUs (AMD EPYC, Intel Xeon).", "vibrations by B3LYP-D4 in C-PCM water, in PySCF, 2 runs (32 to 33 atoms): 1,238 to 1,487 s each on 32 vCPUs (AMD EPYC, Intel Xeon).", "a search for forms with more bound waters by a learned potential (OrbMol-v2, with a cheap continuum), with single points by B3LYP-D4 in C-PCM water in PySCF (33 atoms): 146 s on 8 vCPUs (AMD EPYC).", "a search of outer waters by a learned potential (OrbMol-v2, with a cheap continuum), 4 runs (65 to 69 atoms): 773 to 1,968 s each on 32 vCPUs (AMD EPYC, Intel Xeon).", "relaxation with outer waters by B3LYP-D4 in C-PCM water, in PySCF, 4 runs (65 to 69 atoms): 970 to 2,316 s each on 32 vCPUs (AMD EPYC, Intel Xeon).", "def2-TZVPD single points in PySCF, in three functionals in SMD water, 2 runs (65 to 66 atoms): 1,283 to 1,876 s each on 32 vCPUs (AMD EPYC).", "def2-TZVPD single points in PySCF, in three functionals in SMD water, 2 runs (68 to 69 atoms): 1,072 to 1,473 s each on 60 vCPUs (Intel Xeon).", "vibrations with outer waters by B3LYP-D4 in C-PCM water, in PySCF, 9 runs (66 to 68 atoms): 3,095 to 7,389 s each on 32 vCPUs (AMD EPYC, Intel Xeon)."]}